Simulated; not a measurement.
{"formula": "LaMnSi2", "space_group": "Cmcm", "property": "optical response and colour of a metal", "method": {"name": "r²SCAN", "program": "dft", "known_error": "In our tests on 21 metals, its reflectance near 633 nm missed the measured one by 4 percentage points in the median, but by 19 to 28 in copper, TiN and AuAl₂, and in an earlier test by 38 in VN."}, "notes": ["The spectrum is that of independent particles, without local fields or spin–orbit coupling. The free electrons' damping isn't calculated, but taken as 0.1 eV. The transitions between bands are smeared by 0.1 eV, and their lifetimes, which would smooth peaks and dips, are left out.", "A reflectance is a flat surface's at normal incidence, and the colour is that of its mirror reflection in daylight. They and ε are means over polarisations. The film is free-standing and has that mean ε, and the sunlight is AM1.5G. The sphere is far smaller than the wavelength, and a value for a range is a mean over photon energy.", "These are the figures of the magnetic order that is given, and can change much with that order. The plasma energy and colour can be far off if the moments are false. r²SCAN misplaces the f levels of La, so the transitions from or to them are unreliable.", "The lowest plasmon is taken as the first energy at which ε₁ rises through zero with an ε₂ under 2, or under 5 if that zero is sharp. The strongest peak of energy loss can lie far higher. Over 8 eV ε₁ often grazes zero, so the plasmon can be many eV wide, and another zero could have counted. Its energy hasn't been tested against measurement.", "The remaining notes are on the crystal's structure and ground state.", "r²SCAN can give a metal moments that are too large, or that the real one lacks, and can choose the wrong order."], "structure": {"cell": {"a": 4.267, "b": 17.693, "c": 4.159}, "sites": [["La", "4c", 0, 0.0995, 0.25], ["Mn", "4c", 0, 0.7508, 0.25], ["Si", "4c", 0, 0.3272, 0.25], ["Si", "4c", 0, 0.4668, 0.25]], "relaxed_in": "r²SCAN", "starting_structure": "a measured one from the Crystallography Open Database"}, "values": {"unscreened_plasma_energy_of_free_electrons_eV": 2.39, "least_unscreened_plasma_energy_over_polarisations_eV": 1.79, "polarisation_of_plasmon_and_onset": "along c", "lowest_plasmon_eV": 14.78, "interband_onset_eV": null, "reflectance_percent": {"450 nm": 49, "550 nm": 51, "633 nm": 52, "650 nm": 52}, "permittivity_at_633_nm": {"ε1": 3.0, "ε2": 21}, "interband_ε2": {"0.5 eV": 53, "0.75 eV": 41, "1 eV": 32, "1.25 eV": 24, "1.5 eV": 24, "2 eV": 21, "3 eV": 13, "5 eV": 9.5}, "colour_CIELAB": {"L*": 77, "a*": 0, "b*": 3, "C*": 3}, "sunlight_absorbed_by_an_opaque_piece_percent": 46, "daylight_through_a_10_nm_film_percent": 24, "width_of_hyperbolic_range_eV": 0.0, "absorption_of_a_small_sphere_in_water_um2_per_um3": {"400 to 700 nm": 15, "700 to 1350 nm": 5.2}, "mean_interband_ε2_from_800_to_2500_nm": 34}, "ground_state": {"method": "r²SCAN", "program": "dft", "energy_above_hull_meV_per_atom": 0, "magnetic_order": "antiferromagnetic"}, "notes_on_the_results": {"notes": ["The free electrons' plasma energy is 2.39 eV (2.5 along a, 1.8 along b and 2.8 along c). The plasmon is given for light polarised along c, where the crystal conducts best. That polarisation's ε₁ first rises through zero at 0.38 eV, but with an ε₂ of 90 that is too damped to count as a plasmon. The lowest zero that is sharp, or has little loss, is the plasmon at 14.78 eV.", "For light polarised along c, the ε₂ of the transitions between bands is already over 1 at 0.3 eV, the lowest energy that is looked at, so no onset is given. A clear window, in which it stays under 1 just above the plasmon, is looked for only where the plasmon lies under 5 eV.", "At 633 nm, by axis, ε is 8.8 + 15i along a, 0.64 + 26i along b and −0.44 + 22i along c. Depending on the polarisation, it reflects 43% along a, 57% along b and 55% along c, a contrast of 14 points.", "The absorption of a small sphere of it in water has no strong, clear peak between 0.5 and 5 eV, but rises to 53 μm² per μm³ by 5 eV. The sphere's plasmon needs ε₁ near −3.5 and a small ε₂.", "From 1.93 eV to 4.51 eV, ε₁ is negative for one polarisation and positive for another, and that is the widest of several such stretches. But to count as hyperbolic it has to be larger in size than ε₂ in both, and no such range is 0.05 eV wide. Within that stretch it comes nearest at 3.68 eV, where ε is 3.1 + 10i along a, −2.7 + 12i along b and −0.86 + 12i along c."]}, "run_times": {"this_property": ["r²SCAN single point with independent-particle optics (16 atoms, 288 k-points, 159 empty bands, spin-polarised): 2.1 h on 16 vCPUs (AMD EPYC)."]}}